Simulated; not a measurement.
{"formula": "CrAs", "space_group": "P6_3/mmc", "property": "barrier to an atom's migration", "of": {"atom": "As", "mechanism": "interstitial", "path": "the easiest"}, "method": {"name": "a search for hops in the learned potential PET-OMat, which gave no path to be calculated in r²SCAN", "program": "UPET 0.3.1 and ASE 3.30", "known_error": "For self-interstitials in our tests, plain r²SCAN was within 0.06 eV of the measured barrier in four pure metals, and 0.8 eV above it in platinum."}, "notes": ["Within one search, any second potential only recalculates the energies, with no atom moved, and its figures aren't given here.", "The remaining notes are on the crystal's structure and ground state.", "r²SCAN can give a metal moments that are too large, or that the real one lacks, and can choose the wrong order.", "r²SCAN's large moments on Cr made several metals' volumes over 5% too large in our tests."], "caution": "Some of these results are doubtful; see the notes after them.", "structure": {"cell": {"a": 3.759, "c": 5.46}, "sites": [["Cr", "2a", 0, 0, 0], ["As", "2c", "1/3", "2/3", 0.25]], "relaxed_in": "r²SCAN", "starting_structure": "a measured one from the Crystallography Open Database"}, "values": {"barrier_eV": null}, "ground_state": {"method": "r²SCAN", "program": "dft", "energy_above_hull_meV_per_atom": 0, "magnetic_order": "antiferromagnetic"}, "notes_on_the_results": {"notes": ["No barrier is given, since the perfect crystal is unstable in the learned potential PET-OMat: relaxed from small random shifts, its atoms end up to 0.2 Å from their sites, and its energy falls by 8 meV per atom, which is too far for the search to follow hops between those sites. That rests on structures that the potential relaxed and DFT didn't.", "The remaining notes are on the crystal's structure and ground state.", "Its volume ends 7% larger than in the measured structure from which it began, which is beyond the usual error.", "The crystal's relaxation began in space group Pnma with 8 atoms in the primitive cell, and ended within 0.03 Å of the higher symmetry of space group P6_3/mmc."]}, "run_times": {"this_property": ["The learned potential PET-OMat, relaxations and nudged elastic bands for an interstitial's hops, unfinished (49 atoms): 21 s on 16 vCPUs (AMD EPYC)."]}}